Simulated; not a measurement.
{"material": "amorphous Ba₀.₉Ti₀.₁O₁.₁ on GaN", "family": "amorphous insulators on GaN and silicon carbide", "design": {"channel": "GaN", "host": "Ba", "guest": "Ti", "share": 0.1, "nitrogen": 0}, "what": "one cell of amorphous Ba₀.₉Ti₀.₁O₁.₁", "formula": "Ba39Ti4O47", "method": "Quenched from the melt with the learned potential PET-MAD, which also gave the vibrations, and relaxed with its cell in r²SCAN (our DFT code). The gap with vibrations is from one snapshot, so its difference from the gap at rest is noisy. A gap is at Γ. It passes over one filled level for every 20 anions, and up to as many empty ones that are spread over fewer than ten atoms. Our DFT code is version 0.2.0, and VASP is version 6.6.1, in our patched build r10. PET-MAD gives forces in two ways, as the gradient of its energy and by a quicker direct prediction, which needn't agree with it. This cell was quenched with the gradient, and the glasses in the method's own check against measurements with the direct forces. The optical permittivity is from r²SCAN in VASP.", "check_against_measurements": {"summary": "Barriers for holes were compared with 18 photoemission values from three groups, mostly of simple oxides on GaN. A change of insulator within one group's values was 0.63 eV off, against 1.03 eV for predicting no change, but among the metal oxides alone it was hardly better than predicting no change. Barriers for electrons failed the same check (1.6 eV off, no better than no change), and oxynitrides, the interface's own dipole and the other properties are unchecked.", "properties": {"barrier for holes": {"bar": "missed, with an error in a change of 0.63 eV, where 0.5 was allowed and predicting no change gives 1.03", "least_change_taken_as_resolved": "0.65 eV"}}, "failed": {"barrier for electrons": "an error in a change of 1.63 eV, against a bar of 0.50 and 1.60 for predicting no change"}}, "known_limit": "Against 12 measured cases on GaN and SiC, ten of this method's conduction edges were within about 0.8 eV, as often high as low. MgO's was about 3 eV too low, and that of an oxide of Al and Ti 1.5 eV too high. So a change in the barrier for electrons between insulators was no better than predicting none.", "caveats": ["By our own rule, a cell is partly crystallised if its cations' strongest Bragg peak is over half a perfect crystal's. Glassy ones have 0.15 to 0.4 of it, and some lie between.", "The hybrid's gaps of these glasses can miss those of real films by about 2 eV either way. Silica's is 9.9 eV against a measured 8.9 (Afanas'ev and Stesmans, 2000), and MgO's barriers on GaN are 2.3 eV for holes and 0.1 for electrons, against a measured 1.2 and 2.8 (Supardan and colleagues, 2019)."], "quench_ps": 13.8, "partly_crystallised": false, "density_g_cm3": 4.909, "optical_permittivity_zz": 3.495, "gap_ev": {"r2scan": 2.553, "hse06": 3.387, "dielectric_dependent_pbe0": 4.383, "dielectric_dependent_pbe0_with_vibrations": 4.068}, "cations": {"Ba": {"anions_around": 4.821, "median_bond_angstrom": 2.649}, "Ti": {"anions_around": 4.0, "median_bond_angstrom": 1.82}}, "largest_force_left_ev_angstrom": 0.016, "structure_from_learned_potential": {"lattice_angstrom": [[13.032, 0.0, 0.0], [0.0, 13.032, 0.0], [0.0, 0.0, 13.032]], "sites_fractional": [["Ba", 0.2896, 0.4187, 0.8168], ["O", 0.3096, 0.7028, 0.0784], ["O", 0.4981, 0.915, 0.0456], ["Ba", 0.5096, 0.3304, 0.6141], ["Ba", 0.1367, 0.6219, 0.6449], ["O", 0.3453, 0.9636, 0.8296], ["Ba", 0.7125, 0.6555, 0.3317], ["O", 0.0162, 0.1798, 0.5794], ["Ti", 0.6745, 0.3159, 0.1564], ["O", 0.5153, 0.9866, 0.3507], ["Ba", 0.4735, 0.293, 0.9895], ["Ba", 0.5759, 0.0435, 0.5179], ["Ba", 0.0566, 0.9993, 0.6289], ["O", 0.7344, 0.1025, 0.7973], ["Ba", 0.4736, 0.4528, 0.3059], ["Ba", 0.9195, 0.769, 0.6116], ["O", 0.5891, 0.4183, 0.1189], ["Ba", 0.5528, 0.0555, 0.1754], ["Ba", 0.9515, 0.4002, 0.2149], ["O", 0.6949, 0.3042, 0.5334], ["O", 0.9794, 0.952, 0.4567], ["Ba", 0.2118, 0.5234, 0.0822], ["O", 0.7708, 0.7962, 0.2134], ["O", 0.9104, 0.9589, 0.7702], ["Ti", 0.7712, 0.9749, 0.7567], ["O", 0.9371, 0.5767, 0.6694], ["O", 0.4799, 0.3744, 0.8075], ["Ba", 0.9348, 0.529, 0.4659], ["Ba", 0.7392, 0.8287, 0.0179], ["Ba", 0.6517, 0.7717, 0.6349], ["Ba", 0.8238, 0.1742, 0.629], ["Ba", 0.2522, 0.7296, 0.8815], ["O", 0.511, 0.6442, 0.3188], ["O", 0.4209, 0.165, 0.5413], ["Ba", 0.8016, 0.9208, 0.3914], ["O", 0.7003, 0.87, 0.8157], ["O", 0.4064, 0.4435, 0.4935], ["Ba", 0.3095, 0.1175, 0.6855], ["Ba", 0.5531, 0.5567, 0.8476], ["Ba", 0.7726, 0.468, 0.6897], ["O", 0.87, 0.3174, 0.3905], ["O", 0.1452, 0.7117, 0.2336], ["O", 0.8984, 0.7213, 0.9761], ["Ba", 0.2503, 0.3223, 0.4776], ["O", 0.4051, 0.6878, 0.7748], ["O", 0.1581, 0.5667, 0.8514], ["O", 0.2859, 0.7151, 0.502], ["O", 0.2316, 0.9841, 0.5357], ["Ba", 0.2122, 0.5791, 0.3785], ["Ba", 0.3222, 0.0645, 0.3823], ["Ba", 0.958, 0.694, 0.1671], ["O", 0.1109, 0.7991, 0.7356], ["O", 0.157, 0.8555, 0.0463], ["O", 0.0401, 0.6932, 0.4815], ["O", 0.2831, 0.4352, 0.2577], ["O", 0.0166, 0.5186, 0.0798], ["Ba", 0.4938, 0.7379, 0.134], ["Ba", 0.051, 0.3431, 0.6669], ["Ba", 0.0001, 0.1506, 0.3955], ["Ba", 0.9674, 0.5537, 0.8909], ["Ba", 0.7454, 0.5459, 0.0522], ["O", 0.1099, 0.4582, 0.5003], ["O", 0.6526, 0.2986, 0.2982], ["O", 0.8792, 0.3106, 0.753], ["O", 0.7625, 0.1284, 0.4169], ["Ti", 0.743, 0.2654, 0.4069], ["O", 0.4978, 0.8583, 0.5687], ["O", 0.2962, 0.3679, 0.001], ["O", 0.8718, 0.5556, 0.2742], ["Ba", 0.2449, 0.2648, 0.1675], ["Ba", 0.1337, 0.8399, 0.4069], ["Ba", 0.3185, 0.8508, 0.6505], ["Ba", 0.4347, 0.811, 0.3879], ["O", 0.7464, 0.468, 0.8839], ["O", 0.238, 0.2908, 0.6844], ["O", 0.6136, 0.6852, 0.9984], ["O", 0.1806, 0.1897, 0.3376], ["O", 0.6129, 0.5775, 0.6662], ["O", 0.7997, 0.3523, 0.1092], ["Ba", 0.78, 0.2697, 0.9094], ["Ba", 0.5076, 0.8601, 0.8604], ["O", 0.2955, 0.8777, 0.2325], ["Ba", 0.32, 0.9958, 0.0237], ["Ti", 0.2247, 0.7904, 0.1503], ["Ba", 0.014, 0.8546, 0.8949], ["Ba", 0.442, 0.6101, 0.5803], ["O", 0.6395, 0.2096, 0.0783], ["O", 0.3891, 0.1483, 0.1225], ["O", 0.7724, 0.7511, 0.485], ["O", 0.7476, 0.9638, 0.6188]]}, "structure_after_r2scan": {"lattice_angstrom": [[13.619, 0.245, -0.395], [0.245, 12.302, 0.054], [-0.395, 0.054, 12.734]], "sites_fractional": [["Ba", 0.2916, 0.435, 0.7996], ["O", 0.2993, 0.738, 0.0653], ["O", 0.4993, 0.8975, 0.0572], ["Ba", 0.5532, 0.3124, 0.6122], ["Ba", 0.136, 0.6352, 0.6454], ["O", 0.3289, 0.9527, 0.8257], ["Ba", 0.7203, 0.6499, 0.3354], ["O", 0.0327, 0.1749, 0.5993], ["Ti", 0.6737, 0.3266, 0.1464], ["O", 0.5009, 0.9846, 0.3534], ["Ba", 0.4614, 0.3025, 0.0047], ["Ba", 0.5821, 0.0155, 0.5279], ["Ba", 0.1508, 0.039, 0.687], ["O", 0.6878, 0.1376, 0.7354], ["Ba", 0.4798, 0.4384, 0.3109], ["Ba", 0.9319, 0.8097, 0.5814], ["O", 0.5893, 0.4375, 0.1024], ["Ba", 0.5563, 0.0522, 0.1853], ["Ba", 0.9481, 0.3828, 0.2076], ["O", 0.7306, 0.3302, 0.5218], ["O", 0.9659, 0.9438, 0.4253], ["Ba", 0.1983, 0.5424, 0.0619], ["O", 0.7684, 0.7879, 0.2015], ["O", 0.7936, 0.0153, 0.915], ["Ti", 0.7283, 0.0036, 0.7868], ["O", 0.9382, 0.5811, 0.6582], ["O", 0.4707, 0.3403, 0.8009], ["Ba", 0.962, 0.5091, 0.4728], ["Ba", 0.7126, 0.8481, 0.0176], ["Ba", 0.6737, 0.7571, 0.6417], ["Ba", 0.8498, 0.152, 0.6201], ["Ba", 0.2196, 0.7674, 0.867], ["O", 0.5285, 0.6343, 0.3019], ["O", 0.4425, 0.1449, 0.5729], ["Ba", 0.7989, 0.9364, 0.3461], ["O", 0.6301, 0.9074, 0.7883], ["O", 0.4177, 0.418, 0.497], ["Ba", 0.4044, 0.1405, 0.7612], ["Ba", 0.5676, 0.5189, 0.8445], ["Ba", 0.7881, 0.4617, 0.6806], ["O", 0.8786, 0.2704, 0.3727], ["O", 0.1484, 0.7061, 0.2211], ["O", 0.8785, 0.7319, 0.9696], ["Ba", 0.2705, 0.2931, 0.5229], ["O", 0.3627, 0.6733, 0.7584], ["O", 0.1434, 0.5724, 0.8501], ["O", 0.2928, 0.7155, 0.4802], ["O", 0.2195, 0.9896, 0.5123], ["Ba", 0.215, 0.5595, 0.3799], ["Ba", 0.3239, 0.0653, 0.3699], ["Ba", 0.9556, 0.6956, 0.171], ["O", 0.0772, 0.8461, 0.7393], ["O", 0.1218, 0.8648, 0.0383], ["O", 0.0509, 0.6771, 0.4625], ["O", 0.3029, 0.4542, 0.234], ["O", 0.0106, 0.5155, 0.0768], ["Ba", 0.4863, 0.6854, 0.1107], ["Ba", 0.0641, 0.3333, 0.7086], ["Ba", 0.0376, 0.1352, 0.4115], ["Ba", 0.9625, 0.5652, 0.879], ["Ba", 0.7592, 0.5606, 0.0412], ["O", 0.1436, 0.4505, 0.554], ["O", 0.6593, 0.3101, 0.2912], ["O", 0.8911, 0.2937, 0.7601], ["O", 0.7279, 0.1197, 0.43], ["Ti", 0.7506, 0.2602, 0.4003], ["O", 0.5063, 0.8171, 0.5606], ["O", 0.292, 0.3829, 0.984], ["O", 0.8784, 0.5465, 0.2789], ["Ba", 0.2455, 0.2803, 0.1636], ["Ba", 0.1318, 0.8426, 0.3953], ["Ba", 0.3394, 0.8594, 0.622], ["Ba", 0.4345, 0.7956, 0.366], ["O", 0.7454, 0.462, 0.8729], ["O", 0.2424, 0.2376, 0.7223], ["O", 0.6062, 0.6798, 0.9695], ["O", 0.1921, 0.2184, 0.3405], ["O", 0.6144, 0.562, 0.6638], ["O", 0.7936, 0.3524, 0.1005], ["Ba", 0.7784, 0.2525, 0.9064], ["Ba", 0.4849, 0.819, 0.8593], ["O", 0.2629, 0.9057, 0.2299], ["Ba", 0.33, 0.9863, 0.0357], ["Ti", 0.2054, 0.8062, 0.1422], ["Ba", 0.96, 0.8911, 0.8922], ["Ba", 0.4383, 0.6007, 0.5861], ["O", 0.6337, 0.2107, 0.0758], ["O", 0.393, 0.1526, 0.1313], ["O", 0.7613, 0.7904, 0.4752], ["O", 0.8204, 0.9468, 0.7025]]}, "run_times": ["r²SCAN and HSE06 on the channel's crystal in our DFT code (4 atoms): 11 s on 16 vCPUs (Intel Xeon).", "melt and quench of the insulator on the channel with PET-MAD, 10 runs (274 atoms): 467 to 1,248 s each on 16 vCPUs (AMD EPYC, Intel Xeon).", "r²SCAN relaxation of the stack in our DFT code, 10 runs (364 atoms): 700 to 2,162 s each on 16 vCPUs (Intel Xeon).", "melt, quench and vibrations of the glass with PET-MAD, on its energy's gradient, 6 runs (90 atoms): 3,098 to 3,231 s each on 4 vCPUs (AMD EPYC).", "r²SCAN relaxation of the glass in our DFT code, 6 runs (90 atoms): 331 to 1,388 s each on 16 vCPUs (AMD EPYC, Intel Xeon).", "levels of the glass in our DFT code, once with HSE06 and twice with dielectric-dependent PBE0, 6 runs (90 atoms): 268 to 1,055 s each on 16 vCPUs (AMD EPYC, Intel Xeon)."]}